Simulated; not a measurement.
{"formula": "LuNiAl4", "space_group": "Cmcm", "property": "relaxed structure and formation energy", "method": {"name": "r²SCAN", "program": "dft", "known_error": "On alloys and other crystals with few anions or none in our tests, it missed measured formation enthalpies by 0.05 eV per atom and volumes by 1.5% on average. Its competing phases and elements may have used one too. Put on one zero, their energies agreed within 0.13 meV per atom in nine of ten, but about one magnetic run in fifty ended in another state."}, "notes": ["A learned potential took the relaxation's first steps, and DFT finished it. No distortion of lower symmetry was looked for, except any that an order of spins or orbitals brings, so the crystal may be unstable against one.", "The hull is built from a list of measured and predicted phases of these elements, in the same method. Most of those were relaxed by a learned potential and then loosely by DFT, which in a few left the potential's cell as it was.", "In our tests the cohesive energies of 22 transition metals missed by 0.4 eV per atom on average, and a compound carries its elements' errors in proportion.", "The states at the Fermi level are averaged over about 0.1 eV.", "A label such as Al1 counts that element's sites, in the structure's order.", "The formation energy is relative to hcp Lu (ferromagnetic in r²SCAN, unlike the real metal; the moments lower it by about 25 meV per atom), ferromagnetic fcc Ni and fcc Al.", "Our list of phases has no other structure of this formula, so none was compared."], "structure": {"cell": {"a": 3.997, "b": 15.084, "c": 6.572}, "sites": [["Lu", "4c", 0, 0.3797, 0.25], ["Ni", "4c", 0, 0.7274, 0.25], ["Al", "4a", 0, 0, 0], ["Al", "4c", 0, 0.575, 0.25], ["Al", "8f", 0, 0.1879, 0.0529]], "relaxed_in": "r²SCAN", "before_relaxation": {"source": "a calculated one from the Materials Project", "space_group": "Cmcm", "cell": {"a": 4.006, "b": 15.081, "c": 6.567}, "sites": [["Lu", "4c", 0, 0.3792, 0.25], ["Ni", "4c", 0, 0.7274, 0.25], ["Al", "4a", 0, 0, 0], ["Al", "4c", 0, 0.5747, 0.25], ["Al", "8f", 0, 0.1876, 0.0529]]}}, "values": {"formation_energy_eV_per_atom": -0.552, "energy_above_hull_meV_per_atom": 8, "cohesive_energy_eV_per_atom": 4.44, "band_gap_eV": 0.0, "states_at_fermi_level_per_eV_per_atom": 0.3, "unenhanced_sommerfeld_coefficient_mJ_per_K2_per_mol_of_atoms": 0.71, "density_g_per_cm3": 5.73, "volume_Å3_per_atom": 16.51, "magnetic_order": "none", "dimensions_of_bonding": 3, "is_polar": false, "nearest_neighbours_Å": {"Ni–Al": 2.3, "Al–Al": 2.59, "Lu–Al": 2.95}, "neighbours": {"Lu": "13 Al at 2.95 to 3.36 Å and 2 Ni at 3.04 Å", "Ni": "7 Al (1 at 2.30, 2 at 2.36 and 4 at 2.46 Å) and 2 Lu at 3.04 Å", "Al1": "8 Al (4 at 2.82, 2 at 2.86 and 2 at 3.29 Å) and 4 Lu at 3.16 Å [distorted cuboctahedron]", "Al2": "1 Ni at 2.30 Å, 8 Al (4 at 2.82 and 4 at 2.93 Å) and 3 Lu (1 at 2.95 and 2 at 3.36 Å) [distorted cuboctahedron]", "Al3": "3 Ni (1 at 2.36 and 2 at 2.46 Å), 6 Al at 2.59 to 2.93 Å and 3 Lu (2 at 3.00 and 1 at 3.17 Å)"}, "shortest_distances_of_other_pairs_Å": {"Ni–Ni": 3.91, "Lu–Lu": 4.0}, "lowest_mixture_of_other_formulas": [{"formula": "LuNi3Al9", "space_group": "R32", "share_of_atoms": 0.433, "formation_energy_eV_per_atom": -0.544, "structure_is_by_analogy": true}, {"formula": "LuAl2", "space_group": "Fd-3m", "share_of_atoms": 0.4, "formation_energy_eV_per_atom": -0.543, "structure_is_from": "the Materials Project"}, {"formula": "Ni2Al3", "space_group": "P-3m1", "share_of_atoms": 0.167, "formation_energy_eV_per_atom": -0.64, "structure_is_from": "the Materials Project"}], "energy_above_that_mixture_meV_per_atom": 8}, "notes_on_the_results": {"notes": ["The relaxed crystal is itself among the listed phases, one from the Materials Project, and the Materials Project or the COD lists a sample in its space group.", "No lower state came from starting with parallel or opposed spins."]}, "run_times": {"relaxation_and_ground_state": ["r²SCAN single point, 8 runs (12 atoms): from 9 s (192 k-points, light settings) to 26 s (162 k-points, spin-polarised, light settings) on 4 vCPUs (AMD EPYC), summing to 2.1 min.", "r²SCAN single point, 5 runs: from 13 s (12 atoms, 480 k-points) to 17 s (24 atoms, 96 k-points, spin-polarised, light settings) on 16 vCPUs (AMD EPYC), summing to 72 s.", "r²SCAN relaxation, 2 runs (12 atoms): 9 s (200 k-points, 5 steps) and 16 s (480 k-points, 4 steps) on 16 vCPUs (AMD EPYC).", "r²SCAN single point with band energies (12 atoms, 240 k-points, bands at 217 k-points): 16 s on 16 vCPUs (AMD EPYC).", "Together these used 39 vCPU-minutes."]}}